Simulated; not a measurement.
{"material": "amorphous In₈₂Zn₁₃Sn₅ oxide", "family": "amorphous oxide semiconductors", "design": {"base": "In", "second": "Zn", "second_percent": 13, "third": "Sn", "third_percent": 5, "fourth": null, "fourth_percent": 0}, "nominal_atomic_percent": {"In": 33.33, "O": 59.35, "Sn": 2.03, "Zn": 5.28}, "method": "One cell of this glass, which learned potentials quenched from the melt and DFT then relaxed. One cell's values scatter about the glass's. Springs kept the hot anions from pairing. So fast a quench leaves more disorder than a real glass has, and the composition may really crystallise or unmix. VASP then calculated the cells in r²SCAN+rVV10 at one k-point, without spin. A cell counts as relaxed if no force is over 0.15 eV/Å. A learned potential proposes how the ions follow a strain or a field, and directions in which it slides are pinned. That can leave one cell's modulus a fifth too high. The moduli are Voigt's averages, an upper bound. Neighbours are counted within 1.32 times the cation's usual distance to its three nearest anions, and their means are over the cations. The mean bond length averages each kind of bond's median. The formation energy is from the elements' crystals and molecules, whose runs had their own cutoff and k-meshes, with no correction. The electrons' responses are plain r²SCAN's. The spectrum is of independent electrons on a finer mesh, with the empty bands raised by HSE06's shift. Tauc's line is fitted where α is 30,000 to 200,000 per cm, and no gap is given where it ends well below the cells' lowest transitions. The index is at 633 nm, from ε∞ in a finite field, with that spectrum's dispersion.", "check_against_measurements": {"summary": "Against measurements on dense films and bulk glasses of oxides and oxynitrides, this method's mean error, and its root-mean-square error in a change, were: density 1% low and 5% (45 cases); Young's modulus 18% low and 21% (29 cases); index 1% high and 3% (34 cases); dielectric constant κ 3% low and 37% (76 cases); Tauc gap 13% low and 23% (31 cases, and 1 with no value). Over amorphous materials of all sorts, they were 1% high and 2% for 50 bond lengths, and 1% high and 13% for 53 coordination numbers. No formation energy or thermal conductivity was compared.", "properties": {"density": {"bar": "met", "least_change_taken_as_resolved": "12%"}, "Young's modulus": {"bar": "missed, with an error in a change of 21% (23% among films), against a bar of 11% and 64% for predicting no change", "least_change_taken_as_resolved": "26%"}, "refractive index": {"bar": "missed, with an error in a change of 4.1% among films, against a bar of 3.5% and 19% for predicting no change", "least_change_taken_as_resolved": "7%"}, "dielectric constant κ": {"bar": "missed, with an error in a change of 37% (45% among films), against a bar of 15% and 90% for predicting no change", "least_change_taken_as_resolved": "57%"}, "mean bond length": {"bar": "missed, with an error in a change of 2.7% among films, against a bar of 2% and 22% for predicting no change", "least_change_taken_as_resolved": "4%"}, "mean coordination number": {"bar": "missed, with an error in a change of 13% (15% among films), against a bar of 10% and 69% for predicting no change", "least_change_taken_as_resolved": "17%"}}}, "atoms_in_the_cell": {"In": 34, "O": 60, "Sn": 2, "Zn": 5}, "density_g_per_cm3": 6.943, "youngs_modulus_gpa": 103.652, "mean_coordination": 5.634, "mean_bond_length_angstrom": 2.153, "formation_energy_ev_per_atom": -1.76, "bulk_modulus_gpa": 114.902, "shear_modulus_gpa": 38.399, "failures": [], "structure_from_the_learned_potential": {"cubic_cell_side_angstrom": 10.942, "positions_angstrom": {"In": [[1.504, 2.437, 9.834], [9.789, 2.349, 6.971], [10.462, 5.513, 7.036], [9.544, 4.245, 4.154], [6.755, 1.5, 0.598], [4.18, 4.295, 4.114], [1.434, 10.162, 1.084], [6.102, 9.368, 9.91], [5.915, 9.42, 6.029], [10.202, 10.043, 4.647], [4.595, 1.602, 5.972], [4.217, 1.181, 9.549], [1.314, 4.349, 1.916], [6.72, 4.261, 5.914], [3.715, 1.609, 2.007], [2.153, 5.889, 10.163], [8.088, 7.432, 4.327], [1.565, 6.995, 4.363], [10.746, 8.131, 9.796], [9.819, 4.228, 10.513], [7.399, 1.531, 4.008], [8.383, 8.239, 7.721], [1.395, 2.456, 4.734], [2.898, 10.074, 4.068], [2.706, 7.791, 7.152], [5.553, 6.594, 8.24], [7.419, 3.599, 8.972], [10.311, 7.104, 1.833], [9.934, 1.803, 1.892], [7.381, 6.714, 0.448], [4.749, 4.165, 0.235], [5.479, 9.696, 2.356], [1.534, 0.537, 7.269], [8.517, 9.724, 1.416]], "O": [[5.161, 3.286, 7.195], [3.9, 8.731, 5.538], [1.626, 4.422, 8.745], [9.804, 6.898, 8.394], [8.822, 2.167, 0.013], [6.268, 8.516, 3.996], [9.155, 7.937, 0.292], [0.04, 1.415, 8.7], [7.123, 0.25, 2.27], [9.826, 9.714, 8.799], [4.886, 0.415, 7.739], [0.001, 3.766, 5.869], [0.365, 2.975, 0.534], [2.274, 0.035, 10.261], [8.26, 1.618, 8.297], [9.6, 3.986, 8.426], [7.73, 10.71, 10.538], [0.353, 5.818, 3.182], [9.428, 8.693, 3.032], [4.547, 0.29, 3.424], [7.836, 4.75, 10.748], [2.958, 5.389, 1.043], [7.023, 7.47, 9.434], [0.879, 8.258, 0.746], [6.036, 5.403, 4.284], [2.755, 3.221, 3.042], [1.103, 9.03, 4.274], [3.942, 6.068, 6.896], [1.993, 9.627, 7.67], [6.484, 7.449, 6.448], [3.261, 2.541, 0.083], [1.918, 0.506, 2.561], [6.945, 9.721, 7.935], [5.62, 2.787, 4.559], [4.42, 8.379, 8.986], [7.032, 5.142, 7.728], [5.079, 0.052, 0.172], [8.36, 6.153, 2.505], [8.283, 2.889, 5.551], [1.773, 7.582, 9.166], [5.497, 2.876, 1.751], [2.766, 2.1, 8.173], [8.943, 5.778, 5.407], [5.623, 5.791, 1.349], [0.194, 5.647, 0.321], [9.375, 0.654, 3.556], [1.146, 6.654, 6.31], [2.907, 3.654, 5.707], [8.238, 3.19, 2.776], [5.873, 2.618, 9.948], [0.081, 3.075, 3.193], [2.69, 0.858, 5.44], [10.304, 10.927, 0.689], [4.197, 5.152, 9.384], [0.014, 0.901, 5.855], [6.494, 0.436, 5.605], [8.894, 8.856, 5.745], [3.455, 6.284, 3.814], [3.558, 8.768, 2.234], [6.603, 8.637, 0.99]], "Sn": [[3.376, 4.186, 7.616], [9.418, 0.504, 9.728]], "Zn": [[2.829, 9.344, 9.436], [5.031, 7.089, 4.871], [6.823, 0.662, 7.585], [4.0, 6.895, 1.947], [6.909, 4.65, 2.501]]}}, "structure_relaxed_by_dft": {"cubic_cell_side_angstrom": 10.909, "positions_angstrom": {"In": [[1.49, 2.462, 9.786], [9.77, 2.34, 6.948], [10.434, 5.479, 7.032], [9.541, 4.251, 4.114], [6.758, 1.537, 0.63], [4.21, 4.281, 4.047], [1.475, 10.081, 1.106], [6.096, 9.349, 9.896], [5.858, 9.403, 6.027], [10.16, 9.987, 4.651], [4.603, 1.628, 5.944], [4.208, 1.177, 9.531], [1.32, 4.322, 1.91], [6.762, 4.311, 5.875], [3.702, 1.597, 1.966], [2.129, 5.866, 10.135], [8.011, 7.385, 4.313], [1.565, 6.977, 4.317], [10.715, 8.108, 9.779], [9.749, 4.2, 10.501], [7.403, 1.531, 4.004], [8.356, 8.2, 7.703], [1.413, 2.45, 4.718], [2.873, 10.068, 4.066], [2.652, 7.756, 7.121], [5.526, 6.587, 8.216], [7.352, 3.588, 8.91], [10.266, 7.062, 1.836], [9.959, 1.761, 1.892], [7.351, 6.693, 0.455], [4.737, 4.178, 0.233], [5.445, 9.693, 2.346], [1.535, 0.535, 7.249], [8.493, 9.7, 1.439]], "O": [[5.2, 3.295, 7.193], [3.847, 8.713, 5.524], [1.612, 4.426, 8.68], [9.789, 6.871, 8.383], [8.81, 2.151, 0.032], [6.216, 8.513, 3.983], [9.117, 7.92, 0.301], [0.046, 1.408, 8.672], [7.092, 0.258, 2.28], [9.792, 9.681, 8.772], [4.864, 0.407, 7.715], [0.034, 3.757, 5.851], [0.371, 2.956, 0.536], [2.289, 0.039, 10.249], [8.236, 1.619, 8.281], [9.564, 3.97, 8.41], [7.693, 10.689, 10.519], [0.338, 5.767, 3.185], [9.385, 8.635, 3.041], [4.521, 0.32, 3.426], [7.759, 4.713, 10.727], [2.947, 5.376, 1.042], [7.009, 7.444, 9.411], [0.886, 8.188, 0.76], [6.045, 5.422, 4.241], [2.766, 3.203, 3.022], [1.09, 9.003, 4.229], [3.922, 6.059, 6.859], [1.938, 9.582, 7.659], [6.439, 7.423, 6.413], [3.246, 2.564, 0.076], [1.886, 0.526, 2.555], [6.922, 9.688, 7.915], [5.652, 2.805, 4.541], [4.423, 8.366, 8.984], [7.035, 5.172, 7.708], [5.043, 0.096, 0.252], [8.347, 6.093, 2.495], [8.286, 2.881, 5.525], [1.768, 7.552, 9.134], [5.488, 2.918, 1.771], [2.775, 2.107, 8.142], [8.872, 5.732, 5.404], [5.586, 5.805, 1.339], [0.175, 5.614, 0.321], [9.35, 0.603, 3.522], [1.118, 6.623, 6.257], [2.964, 3.623, 5.67], [8.249, 3.155, 2.741], [5.843, 2.604, 9.933], [0.101, 3.046, 3.189], [2.693, 0.859, 5.437], [10.296, 10.859, 0.681], [4.183, 5.146, 9.346], [0.009, 0.884, 5.829], [6.482, 0.437, 5.589], [8.864, 8.789, 5.734], [3.44, 6.258, 3.78], [3.502, 8.776, 2.202], [6.568, 8.612, 1.0]], "Sn": [[3.388, 4.173, 7.58], [9.394, 0.498, 9.706]], "Zn": [[2.821, 9.317, 9.409], [4.981, 7.065, 4.863], [6.815, 0.659, 7.56], [3.986, 6.899, 1.929], [6.889, 4.594, 2.458]]}}, "run_times": ["melt and quench on the learned potential PET-MAD-S 1.6 (with VASP's single points, to correct its pressure), 6 runs (101 to 103 atoms): 2,926 to 7,128 s each on 16 vCPUs (AMD EPYC).", "r²SCAN+rVV10 relaxation in VASP, 5 runs (101 to 103 atoms): 1,404 to 5,204 s each on 16 vCPUs (AMD EPYC).", "r²SCAN response to a field in VASP, 4 runs (101 to 103 atoms): 2,555 to 5,180 s each on 16 vCPUs (AMD EPYC).", "r²SCAN+rVV10 force constants in VASP, 4 runs (101 to 103 atoms): 1,575 to 2,408 s each on 16 vCPUs (AMD EPYC).", "r²SCAN+rVV10 elastic constants in VASP, 5 runs (101 to 103 atoms): 3,314 to 4,808 s each on 16 vCPUs (AMD EPYC).", "HSE06 levels in VASP, 4 runs (101 to 103 atoms): 338 to 551 s each on 16 vCPUs (AMD EPYC).", "r²SCAN optical spectrum in VASP, 4 runs (101 to 103 atoms): 1,469 to 2,864 s each on 16 vCPUs (AMD EPYC)."]}